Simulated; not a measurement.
{"formula": "BaPbHgO2Br2", "space_group": "Cm", "property": "band gap under pressure", "method": {"name": "r²SCAN+rVV10, from cells of slightly less and more volume with the shape and atoms relaxed, at 0 K", "program": "dft", "known_error": "In our tests of r²SCAN on nine mostly stiff crystals without moments, the gap's dE/d ln V was on average 1.0 eV from the measured one and its dE/dP 7 meV per GPa, though a soft crystal's error per GPa can be many times that."}, "notes": ["The slopes leave out spin–orbit coupling, which can change them.", "The remaining notes are on the crystal's structure and ground state.", "The gap in r²SCAN+rVV10 is typically 20 to 30% too narrow, by our tests.", "With spin–orbit coupling a gap in r²SCAN+rVV10 is usually too narrow, so it needn't be nearer the real one than the gap without."], "caution": "Some of these results are doubtful; see the notes after them.", "structure": {"cell": {"a": 11.955, "b": 4.117, "c": 8.269, "beta": 122.51}, "sites": [["Ba", "2a", 0, 0, 0], ["Pb", "2a", 0.3731, 0, 0.5222], ["Hg", "2a", 0.1763, 0, 0.7279], ["O", "2a", 0.3649, 0, 0.7928], ["O", "2a", 0.9885, 0, 0.666], ["Br", "2a", 0.6021, 0, 0.3809], ["Br", "2a", 0.7495, 0, 0.0779]], "relaxed_in": "r²SCAN+rVV10", "starting_structure": "a calculated one from the Open Quantum Materials Database"}, "values": {"gap_slope_with_pressure_meV_per_GPa": 4.2, "gap_slope_with_log_volume_eV": -0.16, "least_direct_gap_slope_with_log_volume_eV": 0.25, "hydrostatic_bulk_modulus_GPa": 37.6}, "ground_state": {"method": "r²SCAN+rVV10", "program": "dft", "energy_above_hull_meV_per_atom": 0, "band_gap_eV": 3.11, "band_gap_with_spin_orbit_eV": 2.85, "magnetic_order": "none"}, "notes_on_the_results": {"notes": ["With 2% less and more volume (steps of 0.02 in ln V), and the shape and atoms relaxed, the pressure changes by +0.80 and −0.70 GPa, which is a bulk modulus of 37.6 GPa. Each 1% of volume changes a by 0.20%, b by 0.28% and c by 0.42%, and the angles too.", "The r²SCAN+rVV10 gap changes by +4 meV when squeezed and by −3 meV when stretched, so dE/d ln V is −0.16 eV and dE/dP is 4.2 meV per GPa.", "The least direct gap changes by −6 meV when squeezed and by +4 meV when stretched, so its dE/d ln V is 0.25 eV and its dE/dP is −6.8 meV per GPa.", "A slope of under 1 eV in the volume is within the method's error, so even its sign is unsure."]}, "run_times": {"this_property": ["r²SCAN+rVV10 relaxation in a fixed cell, 9 runs (7 atoms, 240 k-points): from 12 s (1 step) to 54 s (4 steps) on 16 vCPUs (Intel Xeon), summing to 3.6 min.", "r²SCAN+rVV10 single point with band energies, 3 runs (7 atoms, 60 k-points, bands at 62 k-points): 19 to 22 s each on 4 vCPUs (Intel Xeon), summing to 60 s.", "Together these used 62 vCPU-minutes."]}}